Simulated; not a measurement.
{"formula": "Sr2GaSbO6", "space_group": "P2_1/c", "property": "Mössbauer parameters", "of": {"nucleus": "121Sb"}, "method": {"name": "r²SCAN", "program": "dft", "known_error": "In our tests its isomer shifts missed 16 measured ones by 0.5 mm/s on average, and its quadrupole couplings missed 83 measured ones of various elements, three of them Sb's, by 10% in the median."}, "notes": ["The parameters are for atoms at rest. Velocities are for the γ ray of 37.13 keV. The coupling is eQVzz, for the ground level's tabulated quadrupole moment Q of −543 mb (Stone, IAEA, INDC(NDS)-0833, 2021).", "The isomer shift is against InSb, from the density at the nucleus by a straight line that is fitted to the measured shifts of 16 sites. In our tests that line put InSb itself at +0.47 mm/s, and not at zero. How well it ranks similar crystals hasn't been tested.", "Spin–orbit coupling is left out, which can move the gradients at and beside Sb. In our tests it moved some heavy elements' by next to nothing, and Bi's in Bi₂Se₃ by over half.", "The remaining notes are on the crystal's structure and ground state.", "The gap in r²SCAN is typically 20 to 30% too narrow, by our tests."], "values": {"sites": {"Sb": {"isomer_shift_mm_per_s": 8.6, "quadrupole_coupling_mm_per_s": -0.17, "Vzz_1e21_V_per_m2": 0.39, "asymmetry": 0.51, "Vzz_axis": "at 40° to its shortest bond (to O)"}}}, "structure": {"cell": {"a": 5.594, "b": 5.562, "c": 9.635, "beta": 125.5}, "sites": [["Sr", "4e", 0.2478, 0.0054, 0.7497], ["Ga", "2a", 0, 0, 0], ["Sb", "2d", 0.5, 0, 0.5], ["O", "4e", 0.2175, 0.241, 0.4755], ["O", "4e", 0.235, 0.7415, 0.4755], ["O", "4e", 0.2971, 0.0016, 0.2501]], "relaxed_in": "r²SCAN", "starting_structure": "a calculated one from the Alexandria database"}, "ground_state": {"method": "r²SCAN", "program": "dft", "energy_above_hull_meV_per_atom": 0, "magnetic_order": "none"}, "notes_on_the_results": {"notes": ["By Löwdin's projections, Sb's valence shell holds 0.90 s and 1.78 p electrons, of which the p orbital along the axis of Vzz holds 0.60 electrons, and the two across it 0.59 each on average. These counts move charge from anions to cations, so they compare only between sites with like neighbours, and to about 0.03 electron. In our tests an imbalance of under 0.2 electron followed the gradient poorly. In a few test crystals an s electron was worth about −19 mm/s of shift, and a p electron +1."]}, "run_times": {"this_property": ["r²SCAN single point with electric field gradients (20 atoms, 150 k-points): 8 s on 16 vCPUs (AMD EPYC).", "r²SCAN single point (20 atoms, 150 k-points): 9 s on 16 vCPUs (AMD EPYC).", "Together these used 4.5 vCPU-minutes."]}}